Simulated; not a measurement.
{"formula": "Na2S", "space_group": "Fm-3m", "property": "the elastic constants, and the bulk, shear and Young's moduli, in a hybrid", "method": {"name": "small strains in a hybrid, starting from the crystal as relaxed in r²SCAN0", "program": "dft", "run_in": "r²SCAN0", "as_run": ["The DFT code strained the relaxed crystal in r²SCAN0. Its stresses are corrected for a coarse k-mesh by runs of r²SCAN."], "in_general": "The crystal is strained slightly along each independent direction, in the hybrid that relaxed it and its own magnetic order. Each cell's atoms are relaxed on a coarse k-mesh, and r²SCAN's change of stress on a fine one corrects for that, except in a magnetic or correlated insulator, or where a strain nearly closes r²SCAN's gap. The moduli are Hill's means at 0 K. The DFT code relaxes the crystal and each strained cell's atoms, and gives the stresses. Our own scripts combine them and fit the constants."}, "notes": ["The DFT code strained the relaxed crystal in r²SCAN0. Its stresses are corrected for a coarse k-mesh by runs of r²SCAN."], "structure": {"cell": {"a": 6.493}, "sites": [["Na", "8c", 0.25, 0.25, 0.25], ["S", "4a", 0, 0, 0]], "relaxed_in": "r²SCAN0", "starting_structure": "a measured one from the Crystallography Open Database"}, "values": {"bulk_modulus_in_GPa": 31, "shear_modulus_in_GPa": 20, "Young's_modulus_in_GPa": 50}, "notes_on_the_results": {"notes": ["Elastic constants in GPa (atoms relaxed under strains of about 1%): C₁₁ = 59.3, C₁₂ = 17.5, C₄₄ = 19.6.", "A polycrystal, by Hill's mean: bulk modulus 31.5 GPa, shear modulus 20.1 GPa, Young's modulus 49.8 GPa, Poisson's ratio 0.24.", "Held at the hybrid's lattice and not its own, and with its atoms relaxed, r²SCAN gives a bulk modulus of 31.8 GPa and a shear modulus of 19.9 GPa."]}, "run_times": {"this_calculation": ["r²SCAN relaxation in a fixed cell for the elastic constants, 3 runs (3 atoms, 7×7×7 k-mesh): from 4 s (1 step) to 6 s (3 steps) on 4 vCPUs (AMD EPYC), summing to 15 s.", "r²SCAN0 relaxation in a fixed cell for the elastic constants, 2 runs (3 atoms, 4×4×4 k-mesh, 1 step): 7 s each on 16 vCPUs (Intel Xeon).", "r²SCAN single point for the elastic constants, 4 runs (3 atoms): from 3 s (4×4×4 k-mesh) to 3 s (7×7×7 k-mesh) on 4 vCPUs (AMD EPYC), summing to 12 s.", "Together these used 5.5 vCPU-minutes."]}}